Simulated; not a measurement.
{"formula": "Sc14HfTi", "space_group": "Amm2", "property": "orbital make-up of the electronic states", "method": {"name": "r²SCAN, with Löwdin's projections of the states", "program": "our DFT code", "known_error": "In our tests on 61 crystals, our DFT code and VASP agreed within 0.05 eV on a centre and 1 point on a share nine times in ten, but another choice of orbitals often changes a share by 10 to 60% of itself, and typically moves a centre by 0.1 eV, or by 0.3 for an early metal's d and 0.7 for a metal's p."}, "notes": ["Our DFT code projects the states on free atoms' orbitals, made orthogonal by Löwdin's method, and our own script averages over energy, so counts and shares are approximate.", "A shell's centre is the mean energy of the middle 80% of its filled states, over all its element's atoms, and its marks are the means around their 10% and 90% points. Its count includes its share of the bonds, so a formally empty shell has one too.", "Energies are from the Fermi level, and states are counted down to −17 eV. A shell may have gaps between its marks, so its centre is a mean and needn't be a level. Weight in a distant band can pull a mark far out, and the centre too.", "Densities of states are of both spins, and are converged to about 5%, except beside narrow peaks and in dips. Those at the Fermi level are averaged over about 0.1 eV, so beside a steep edge they take in its tail.", "The rest of the states lies in shells that aren't named, such as most elements' outer s, or in no orbital, as between the atoms. Most metals' empty p shells aren't projected on, so their neighbours' counts and shares take in part of that weight.", "The d shell of Sc is wide enough to take in part of the neighbours' states, so its weight in the filled states and at the Fermi level can be too high.", "These states are calculated without spin–orbit coupling, which would split Hf 5d.", "The remaining notes are on the crystal's structure and ground state.", "r²SCAN can give a metal moments that are too large, or that the real one lacks, and can choose the wrong order."], "values": {"filled_shells": {"Sc 3d": {"electrons_per_atom": 1.9, "centre_eV": -0.93, "lower_mark_eV": -2.1, "upper_mark_eV": -0.2}, "Hf 5d": {"electrons_per_atom": 3.2, "centre_eV": -0.99, "lower_mark_eV": -2.1, "upper_mark_eV": -0.3}, "Ti 3d": {"electrons_per_atom": 2.8, "centre_eV": -0.77, "lower_mark_eV": -1.8, "upper_mark_eV": -0.2}}, "states_at_the_fermi_level_per_eV_per_atom": 0.88, "mean_states_per_eV_per_atom_in_ranges_from_the_fermi_level": {"−1.5 to 0 eV": 1.26, "−0.3 to 0 eV": 1.05, "0 to 0.3 eV": 0.88, "0 to 1.5 eV": 1.54}, "shares_at_the_fermi_level_percent": {"Sc 3d": 73, "Ti 3d": 8, "Hf 5d": 6, "the rest": 14}, "states_at_the_fermi_level_per_eV_per_atom_of_its_element": {"Sc 3d": 0.73, "Hf 5d": 0.85, "Ti 3d": 1.07}}, "structure": {"cell": {"a": 10.459, "b": 6.518, "c": 11.356}, "sites": [["Sc", "2a", 0, 0, 0], ["Sc", "2a", 0, 0, 0.5002], ["Sc", "4c", 0.2547, 0, 0.1648], ["Sc", "4c", 0.2579, 0, 0.6635], ["Sc", "4d", 0, 0.2495, 0.7501], ["Sc", "4e", 0.5, 0.2478, 0.251], ["Sc", "8f", 0.2599, 0.2486, 0.4185], ["Hf", "2b", 0.5, 0, 0.0018], ["Ti", "2b", 0.5, 0, 0.4994]], "relaxed_in": "r²SCAN", "starting_structure": "a calculated one from the Alexandria database"}, "ground_state": {"method": "r²SCAN", "program": "our DFT code", "energy_above_hull_meV_per_atom": 31, "magnetic_order": "ferrimagnetic"}, "notes_on_the_results": {"notes": ["Within 1.5 eV of the Fermi level the density of states, per eV and atom and averaged over about 0.1 eV, is highest (2.30) at the upper end of that range. Within 1.5 eV of the Fermi level it is lowest (0.83) at the lower end of that range."]}, "run_times": {"this_property": ["Our DFT code, r²SCAN single point with density of states (16 atoms, 196 k-points, 1,008-point k-mesh for the density of states, spin-polarised): 4.9 min on 16 vCPUs (AMD EPYC)."]}}